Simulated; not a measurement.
{"material": "amorphous SiO₂/largely crystalline HfO₂ with an oxide layer of 75% Ba and 25% Rb", "family": "dipole layers between amorphous silica and largely crystalline hafnia", "design": {"dopant": "Ba", "codopant": "Rb", "share": 25}, "added_cations_1e14_per_cm2": {"Ba": 5.44, "Rb": 1.81}, "method": "Learned potentials made this structure. NEP89 quenched the two films, and PET-MAD relaxed them, and then, with every mass set to 25 u, melted the middle of the stack at 5000 K, held it at 3200 K for 4.5 ps, cooled it to 1400 K in 9 ps and then to 100 K, and relaxed it. r²SCAN at 500 eV (PAW, Γ point, dipole correction) then relaxed it for up to 12 steps, towards 0.12 eV/Å. Atoms tagged 0 stayed where the potentials put them, and those tagged 2 moved as one body. The undoped stacks' and crystalline oxides' values were calculated beforehand in the DFT code, with the same PAW files. A threshold shift is the vacuum step of a blank, which is the same stack with a layer of HfO₂, less this stack's.", "check_against_measurements": "This method missed its check: for six elements, differences between mean shifts were 0.32 V off, where 0.25 was allowed and predicting no change gives 0.44. That supports a large change's direction, and not its size. The other quantities are unchecked. No measured shift was compared for Ba. No measured shift was compared for Rb.", "limits": "There is no silicon channel, gate metal or fixed charge, and the layer was put at the interface by hand. The potentials have no explicit long-range electrostatics. PET-MAD's energies favour large dipoles more than r²SCAN's do, so it probably exaggerates differences between layers. The slab's free faces can set its gap. The melt's height is fixed by an assumed volume for each oxide, which the added thickness mostly repeats.", "note": "This is one small glass. Its step scatters from glass to glass by 0.6 to 1.2 V, depending on the layer, so only the mean of many is a prediction. A state's shares are as the DFT code divides it among the atoms, and another division would give other shares.", "zero_of_the_shifts": "The blank only adds HfO₂ to HfO₂, which should shift nothing, yet its vacuum step lies 0.26 ± 0.05 V from that of the stack with no layer, for an unknown cause. So the zero of these shifts is unsure by about that much, and those from the blank were mostly more negative than the measured ones.", "threshold_shift_of_all_cells_V": {"mean": -1.419, "standard_error": 0.091, "cells": 123, "mean_from_the_stack_with_no_layer": -1.155}, "r2SCAN": {"vacuum_step_hafnia_less_silica_eV": -0.916, "slab_gap_eV": 3.883, "highest_filled_state_shares": {"O": 0.94, "Si": 0.01, "Hf": 0.0, "Rb": 0.0, "Ba": 0.04}, "lowest_empty_state_shares": {"O": 0.54, "Si": 0.08, "Hf": 0.03, "Rb": 0.11, "Ba": 0.25}, "threshold_shift_V": -0.676, "largest_force_left_eV_per_angstrom": 0.103, "dopants": {"Ba": {"effective_coordination_number": 5.23, "oxygen_bond_angstrom": 2.671, "share_of_its_oxygens_on_Si": 0.54, "share_of_its_oxygens_on_Hf": 0.58}, "Rb": {"effective_coordination_number": 4.92, "oxygen_bond_angstrom": 2.833, "share_of_its_oxygens_on_Si": 0.9, "share_of_its_oxygens_on_Hf": 0.1}}, "Si_O_Si_bridges": 42, "oxygens_on_one_Si": 12, "O_O_bonds": 0}, "structure_from_the_learned_potentials": {"cell_angstrom": [10.5, 10.5, 29.0], "elements": "O O O Si O Si O Si O O O Si Si O Si O Si O O Si O O O Si Si O O O Si Si O Si O Si O Si O Si O Si O O Si O Si O O O O Si O O O O O O O O O O Si O Si O Si O O O O O Si O O O O O Hf O Hf Hf Hf Hf O O O O Hf O O Hf O O Hf O O Hf O O Hf O O O Hf O O O O Hf O Hf Hf O O O Hf O Hf O Hf O Hf O O Hf O O O O O O O O O O Hf Hf O Hf O Hf O O Hf O O Rb Ba O O O Ba Ba Ba Ba Rb Ba O O O", "tags": "000101100101110000010110110111000110101010011011010010101100001101010001111121112211212122222212221121112121221222111212111222212112112122122112111111111111111", "positions_angstrom": [[5.747, 2.725, 7.423], [1.735, 3.892, 5.455], [0.318, 4.396, 7.601], [6.5, 2.791, 8.846], [6.294, 5.914, 7.283], [5.205, 3.669, 11.568], [1.928, 4.035, 9.73], [0.259, 4.372, 5.974], [9.318, 0.576, 5.193], [2.571, 5.551, 14.418], [5.131, 6.697, 5.188], [9.746, 9.828, 10.567], [0.726, 4.851, 9.115], [8.329, 5.405, 11.992], [8.843, 1.992, 5.853], [10.344, 5.91, 5.571], [7.461, 5.685, 8.385], [9.013, 8.357, 5.833], [1.593, 8.544, 7.557], [6.912, 10.402, 10.04], [6.5, 4.325, 5.232], [5.659, 9.354, 9.665], [9.904, 4.609, 10.078], [5.953, 2.95, 5.834], [1.503, 8.033, 9.08], [6.894, 7.543, 12.246], [3.918, 0.04, 8.42], [0.124, 4.051, 12.595], [2.314, 7.008, 15.084], [4.292, 8.985, 8.791], [9.634, 3.344, 5.363], [9.035, 6.769, 6.035], [1.346, 0.962, 8.225], [9.392, 4.217, 11.595], [6.174, 2.869, 12.638], [6.416, 5.857, 5.654], [0.395, 8.82, 9.943], [2.049, 9.017, 6.074], [7.014, 1.24, 9.089], [10.226, 0.905, 8.256], [7.177, 6.425, 9.786], [4.352, 7.884, 7.526], [3.193, 3.701, 6.183], [1.153, 6.464, 9.151], [6.99, 6.216, 11.411], [0.735, 9.336, 5.217], [3.039, 8.363, 9.693], [5.666, 5.238, 11.59], [9.304, 1.963, 7.422], [7.996, 2.258, 15.323], [8.743, 6.346, 7.608], [9.842, 10.011, 7.529], [8.546, 2.768, 11.542], [4.4, 3.028, 5.27], [8.243, 9.484, 9.981], [3.531, 5.275, 6.664], [5.468, 3.077, 10.067], [3.75, 3.464, 12.159], [7.236, 1.981, 5.518], [2.794, 10.474, 6.182], [9.833, 9.723, 5.929], [7.792, 6.409, 5.08], [7.456, 1.899, 12.378], [6.88, 0.57, 11.569], [3.943, 6.858, 6.29], [9.996, 0.83, 9.859], [7.516, 4.09, 8.702], [3.512, 8.087, 15.054], [2.828, 7.73, 5.477], [3.059, 2.506, 7.305], [2.815, 0.906, 7.535], [9.878, 9.854, 12.13], [2.182, 8.498, 20.309], [5.654, 9.156, 20.22], [4.154, 6.396, 18.861], [1.838, 5.671, 19.649], [0.428, 5.504, 23.49], [2.384, 1.934, 16.375], [9.248, 1.8, 18.416], [0.459, 9.817, 19.737], [2.179, 8.169, 22.385], [7.426, 5.505, 23.49], [4.212, 1.054, 18.657], [7.95, 1.472, 13.872], [7.428, 6.758, 21.906], [7.217, 5.985, 18.451], [9.177, 8.168, 22.388], [0.961, 7.714, 14.511], [7.425, 4.034, 22.102], [5.674, 2.918, 22.392], [0.426, 9.284, 22.102], [9.175, 4.357, 23.917], [7.428, 0.253, 23.496], [7.425, 1.507, 21.914], [9.42, 5.666, 19.684], [0.427, 0.252, 23.496], [5.681, 9.606, 23.918], [2.177, 4.355, 23.92], [2.305, 2.052, 18.347], [9.107, 6.303, 16.592], [7.43, 9.286, 22.099], [5.572, 10.284, 16.269], [7.572, 4.532, 19.804], [9.157, 8.422, 20.289], [5.672, 1.55, 23.869], [6.47, 2.526, 15.914], [2.175, 6.798, 23.858], [0.42, 4.34, 19.948], [5.677, 6.8, 23.86], [3.926, 5.505, 23.488], [5.758, 1.242, 17.374], [3.923, 4.032, 22.1], [9.175, 9.604, 23.92], [9.178, 1.548, 23.869], [2.348, 7.269, 18.537], [9.142, 3.14, 20.278], [7.628, 4.946, 16.612], [2.174, 1.545, 23.871], [9.071, 7.246, 18.417], [5.674, 4.359, 23.914], [3.756, 9.918, 19.847], [2.209, 3.234, 20.284], [3.349, 9.016, 18.113], [2.175, 2.915, 22.395], [0.426, 6.757, 21.905], [3.927, 6.758, 21.905], [2.179, 9.603, 23.915], [7.88, 3.496, 18.106], [9.179, 6.798, 23.862], [0.396, 8.284, 18.317], [0.401, 3.243, 18.257], [0.426, 1.505, 21.913], [2.082, 0.533, 19.93], [3.602, 3.648, 18.093], [9.175, 2.917, 22.394], [3.826, 4.655, 19.735], [3.924, 1.506, 21.913], [5.68, 8.169, 22.386], [5.693, 3.895, 20.226], [3.929, 0.252, 23.496], [3.931, 9.285, 22.102], [9.276, 0.428, 19.958], [7.569, 9.749, 19.837], [0.427, 4.032, 22.103], [2.022, 6.625, 16.692], [2.657, 6.053, 11.734], [1.629, 2.283, 11.311], [6.066, 5.556, 15.735], [7.235, 0.891, 18.634], [8.597, 3.77, 15.19], [0.649, 4.215, 15.564], [5.464, 7.794, 16.985], [4.355, 3.856, 14.926], [1.728, 9.943, 16.012], [5.193, 9.364, 13.334], [9.18, 7.844, 13.523], [0.45, 0.62, 18.086], [8.9, 1.47, 16.401], [7.747, 8.7, 18.169]]}, "structure_after_r2SCAN": {"cell_angstrom": [10.5, 10.5, 29.0], "elements": "O O O Si O Si O Si O O O Si Si O Si O Si O O Si O O O Si Si O O O Si Si O Si O Si O Si O Si O Si O O Si O Si O O O O Si O O O O O O O O O O Si O Si O Si O O O O O Si O O O O O Hf O Hf Hf Hf Hf O O O O Hf O O Hf O O Hf O O Hf O O Hf O O O Hf O O O O Hf O Hf Hf O O O Hf O Hf O Hf O Hf O O Hf O O O O O O O O O O Hf Hf O Hf O Hf O O Hf O O Rb Ba O O O Ba Ba Ba Ba Rb Ba O O O", "tags": "000101100101110000010110110111000110101010011011010010101100001101010001111121112211212122222212221121112121221222111212111222212112112122122112111111111111111", "positions_angstrom": [[5.747, 2.725, 7.423], [1.735, 3.892, 5.455], [0.318, 4.396, 7.601], [6.536, 2.76, 8.825], [6.294, 5.914, 7.283], [5.197, 3.577, 11.521], [1.936, 4.053, 9.7], [0.259, 4.372, 5.974], [9.318, 0.576, 5.193], [2.514, 5.422, 14.07], [5.131, 6.697, 5.188], [9.734, 9.81, 10.552], [0.724, 4.863, 9.109], [8.32, 5.352, 11.967], [8.843, 1.992, 5.853], [10.344, 5.91, 5.571], [7.461, 5.685, 8.385], [9.013, 8.357, 5.833], [1.593, 8.544, 7.557], [6.93, 10.358, 9.927], [6.5, 4.325, 5.232], [5.684, 9.313, 9.58], [9.893, 4.616, 10.043], [5.953, 2.95, 5.834], [1.505, 8.04, 9.08], [6.814, 7.463, 12.24], [3.918, 0.04, 8.42], [0.054, 3.838, 12.507], [2.24, 6.856, 14.758], [4.289, 8.982, 8.77], [9.634, 3.344, 5.363], [9.035, 6.769, 6.035], [1.346, 0.962, 8.225], [9.344, 4.146, 11.519], [6.146, 2.774, 12.594], [6.416, 5.857, 5.654], [0.416, 8.849, 9.932], [2.049, 9.017, 6.074], [7.059, 1.198, 8.981], [10.226, 0.905, 8.256], [7.171, 6.417, 9.783], [4.352, 7.884, 7.526], [3.193, 3.701, 6.183], [1.141, 6.477, 9.138], [6.971, 6.146, 11.397], [0.735, 9.336, 5.217], [3.041, 8.376, 9.683], [5.669, 5.139, 11.523], [9.304, 1.963, 7.422], [7.958, 2.141, 15.071], [8.743, 6.346, 7.608], [9.842, 10.011, 7.529], [8.433, 2.751, 11.346], [4.4, 3.028, 5.27], [8.264, 9.445, 9.904], [3.531, 5.275, 6.664], [5.482, 2.976, 10.032], [3.732, 3.365, 12.075], [7.236, 1.981, 5.518], [2.794, 10.474, 6.182], [9.833, 9.723, 5.929], [7.792, 6.409, 5.08], [7.419, 1.837, 12.222], [6.824, 0.52, 11.432], [3.943, 6.858, 6.29], [9.985, 0.821, 9.854], [7.516, 4.09, 8.702], [3.427, 7.948, 14.746], [2.828, 7.73, 5.477], [3.059, 2.506, 7.305], [2.815, 0.906, 7.535], [9.821, 9.834, 12.114], [2.13, 8.32, 19.928], [5.609, 8.971, 19.82], [4.109, 6.21, 18.445], [1.822, 5.507, 19.298], [0.383, 5.324, 23.101], [2.324, 1.754, 16.019], [9.2, 1.669, 18.11], [0.412, 9.657, 19.379], [2.134, 7.989, 21.996], [7.382, 5.325, 23.101], [4.142, 0.876, 18.312], [7.978, 1.326, 13.651], [7.383, 6.578, 21.517], [7.182, 5.885, 18.108], [9.132, 7.988, 21.999], [0.882, 7.565, 14.211], [7.38, 3.854, 21.713], [5.629, 2.738, 22.003], [0.381, 9.104, 21.713], [9.131, 4.177, 23.528], [7.384, 0.073, 23.107], [7.38, 1.327, 21.525], [9.413, 5.516, 19.255], [0.382, 0.072, 23.107], [5.637, 9.426, 23.528], [2.132, 4.175, 23.531], [2.237, 1.866, 17.995], [9.02, 6.235, 16.179], [7.385, 9.106, 21.71], [5.587, 10.186, 15.964], [7.537, 4.416, 19.443], [9.103, 8.249, 19.901], [5.627, 1.37, 23.48], [6.43, 2.418, 15.63], [2.13, 6.618, 23.469], [0.388, 4.195, 19.584], [5.632, 6.62, 23.471], [3.881, 5.325, 23.099], [5.708, 1.142, 17.076], [3.879, 3.852, 21.711], [9.13, 9.424, 23.531], [9.134, 1.368, 23.48], [2.304, 7.096, 18.171], [9.104, 3.001, 19.907], [7.564, 4.846, 16.275], [2.129, 1.365, 23.482], [9.034, 7.127, 18.034], [5.629, 4.179, 23.525], [3.706, 9.741, 19.481], [2.172, 3.059, 19.888], [3.294, 8.844, 17.741], [2.13, 2.735, 22.006], [0.382, 6.577, 21.516], [3.882, 6.578, 21.516], [2.134, 9.423, 23.526], [7.83, 3.379, 17.761], [9.134, 6.618, 23.473], [0.357, 8.147, 17.926], [0.361, 3.101, 17.894], [0.382, 1.325, 21.524], [2.036, 0.356, 19.586], [3.604, 3.452, 17.702], [9.13, 2.737, 22.005], [3.787, 4.479, 19.34], [3.879, 1.326, 21.524], [5.635, 7.989, 21.997], [5.658, 3.757, 19.836], [3.884, 0.072, 23.106], [3.887, 9.105, 21.713], [9.23, 0.263, 19.614], [7.52, 9.597, 19.464], [0.382, 3.852, 21.714], [1.934, 6.416, 16.348], [2.898, 6.057, 11.516], [1.641, 2.225, 11.21], [6.005, 5.454, 15.418], [7.17, 0.775, 18.339], [8.541, 3.647, 14.898], [0.557, 4.107, 15.202], [5.422, 7.68, 16.66], [4.221, 3.742, 14.836], [1.616, 9.772, 15.674], [5.184, 9.4, 13.234], [9.014, 7.85, 13.586], [0.412, 0.486, 17.762], [8.857, 1.322, 16.121], [7.735, 8.605, 17.765]]}, "run_times": ["melt and quench of 2 cells with the learned potential PET-MAD, 64 runs (159 atoms): 1,761 to 6,635 s each on 4 vCPUs (AMD EPYC, Intel Xeon).", "r²SCAN relaxation, 123 runs (159 atoms): 126 to 4,817 s each on 16 vCPUs (AMD EPYC, Intel Xeon).", "HSE06 single point, 4 runs (159 atoms): 655 to 1,001 s each on 16 vCPUs (Intel Xeon)."]}